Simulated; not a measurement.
{"formula": "SrMgNiZn2", "space_group": "Imm2", "property": "relaxed structure and formation energy", "method": {"name": "r²SCAN", "program": "dft", "known_error": "On alloys and other crystals with few anions or none in our tests, it missed measured formation enthalpies by 0.05 eV per atom and volumes by 1.5% on average. Its competing phases and elements may have used any of our builds. Put on one zero, their energies agreed within 0.13 meV per atom in nine of ten, but about one magnetic run in fifty ended in another state."}, "notes": ["A learned potential took the relaxation's first steps, and DFT finished it. No distortion of lower symmetry was looked for, except any that an order of spins or orbitals brings, so the crystal may be unstable against one.", "The hull is built from a list of measured and predicted phases of these elements, in the same method. Most of those were relaxed by a learned potential and then loosely by DFT, which in a few left the potential's cell as it was.", "In our tests the cohesive energies of 22 transition metals missed by 0.4 eV per atom on average, and a compound carries its elements' errors in proportion.", "The states at the Fermi level are averaged over about 0.1 eV.", "A label such as Zn1 counts that element's sites, in the structure's order.", "Our list of phases has no other structure of this formula, so none was compared."], "structure": {"cell": {"a": 4.245, "b": 4.238, "c": 11.28}, "sites": [["Sr", "2a", 0, 0, 0], ["Mg", "2b", 0, 0.5, 0.2393], ["Ni", "2a", 0, 0, 0.6091], ["Zn", "2a", 0, 0, 0.3947], ["Zn", "2b", 0, 0.5, 0.7318]], "relaxed_in": "r²SCAN", "before_relaxation": {"source": "a calculated one from the Alexandria database", "space_group": "Imm2", "cell": {"a": 4.278, "b": 4.296, "c": 11.38}, "sites": [["Sr", "2a", 0, 0, 0], ["Mg", "2b", 0, 0.5, 0.2386], ["Ni", "2a", 0, 0, 0.6083], ["Zn", "2a", 0, 0, 0.3935], ["Zn", "2b", 0, 0.5, 0.7316]]}}, "values": {"formation_energy_eV_per_atom": -0.129, "energy_above_hull_meV_per_atom": 106, "cohesive_energy_eV_per_atom": 2.35, "band_gap_eV": 0.0, "states_at_fermi_level_per_eV_per_atom": 0.53, "unenhanced_sommerfeld_coefficient_mJ_per_K2_per_mol_of_atoms": 1.25, "density_g_per_cm3": 4.93, "volume_Å3_per_atom": 20.29, "magnetic_order": "none", "dimensions_of_bonding": 3, "is_polar": true, "nearest_neighbours_Å": {"Ni–Zn": 2.42, "Mg–Ni": 2.58, "Sr–Zn": 3.23}, "neighbours": {"Sr": "8 Zn (4 at 3.23, 2 at 3.37 and 2 at 3.69 Å), 4 Ni at 3.24 Å and 4 Mg (2 at 3.43 and 2 at 3.63 Å)", "Mg": "2 Ni at 2.58 Å, 6 Zn (2 at 2.75 and 4 at 3.00 Å) and 4 Sr (2 at 3.43 and 2 at 3.63 Å) [distorted cuboctahedron]", "Ni": "3 Zn (1 at 2.42 and 2 at 2.53 Å), 2 Mg at 2.58 Å and 4 Sr at 3.24 Å", "Zn1": "1 Ni at 2.42 Å, 2 Mg at 2.75 Å, 2 Zn at 2.81 Å and 4 Sr at 3.23 Å", "Zn2": "2 Ni at 2.53 Å (114° apart), 2 Zn at 2.81 Å, 4 Mg at 3.00 Å and 4 Sr (2 at 3.37 and 2 at 3.69 Å)"}, "lowest_mixture_of_other_formulas": [{"formula": "MgNiZn", "space_group": "Imma", "share_of_atoms": 0.6, "formation_energy_eV_per_atom": -0.257, "structure_is_by_analogy": true}, {"formula": "SrZn", "space_group": "Pnma", "share_of_atoms": 0.4, "formation_energy_eV_per_atom": -0.201, "structure_is_from": "the Materials Project"}], "energy_above_that_mixture_meV_per_atom": 106}, "notes_on_the_results": {"notes": ["The formation energy is relative to fcc Sr (ferromagnetic in r²SCAN, unlike the real metal; the moments lower that metal by about 8 meV per Sr atom), hcp Mg, ferromagnetic fcc Ni and hcp Zn.", "No lower state came from starting with parallel or opposed spins."]}, "run_times": {"relaxation_and_ground_state": ["The learned potential PET-OMat, first guess at the structure, which DFT may not use (5 atoms): 9 s on 4 vCPUs (AMD EPYC).", "r²SCAN single point, 10 runs: from 7 s (5 atoms, 432 k-points, light settings) to 36 s (5 atoms, 864 k-points) on 4 vCPUs, summing to 3.0 min.", "r²SCAN single point, 3 runs (10 atoms, spin-polarised, light settings): from 8 s (216 k-points) to 9 s (240 k-points) on 16 vCPUs (AMD EPYC), summing to 25 s.", "r²SCAN relaxation (5 atoms, 432 k-points, 5 steps): 23 s on 4 vCPUs (Intel Xeon).", "r²SCAN relaxation (5 atoms, 864 k-points, 5 steps): 37 s on 16 vCPUs (Intel Xeon).", "r²SCAN single point with band energies (5 atoms, 480 k-points, bands at 331 k-points): 37 s on 4 vCPUs (Intel Xeon).", "Together these used 33 vCPU-minutes."]}}